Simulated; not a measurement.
{"formula": "Y3In3Al", "space_group": "C2/m", "property": "relaxed structure and formation energy", "method": {"name": "r²SCAN", "program": "dft", "known_error": "On alloys and other crystals with few anions or none in our tests, it missed measured formation enthalpies by 0.05 eV per atom and volumes by 1.5% on average. Its competing phases and elements may have used any of our builds. Put on one zero, their energies agreed within 0.13 meV per atom in nine of ten, but about one magnetic run in fifty ended in another state."}, "notes": ["A learned potential took the relaxation's first steps, and DFT finished it. No distortion of lower symmetry was looked for, except any that an order of spins or orbitals brings, so the crystal may be unstable against one.", "The hull is built from a list of measured and predicted phases of these elements, in the same method. Most of those were relaxed by a learned potential and then loosely by DFT, which in a few left the potential's cell as it was.", "In our tests the cohesive energies of 22 transition metals missed by 0.4 eV per atom on average, and a compound carries its elements' errors in proportion.", "The states at the Fermi level are averaged over about 0.1 eV.", "A label such as Y1 counts that element's sites, in the structure's order.", "The formation energy is relative to hcp Y (ferromagnetic in r²SCAN, unlike the real metal; the moments lower that metal by about 40 meV per Y atom), tetragonal In and fcc Al.", "Our list of phases has no other structure of this formula, so none was compared."], "caution": "Some of these results are doubtful; see the notes after them.", "values": {"formation_energy_eV_per_atom": -0.583, "energy_above_hull_meV_per_atom": 30, "cohesive_energy_eV_per_atom": 3.89, "band_gap_eV": 0.0, "states_at_fermi_level_per_eV_per_atom": 0.53, "unenhanced_sommerfeld_coefficient_mJ_per_K2_per_mol_of_atoms": 1.25, "density_g_per_cm3": 5.8, "volume_Å3_per_atom": 26.11, "magnetic_order": "antiferromagnetic", "kind_of_order_is_decided_in_this_method": false, "net_moment_μB_per_formula_unit": 0.0, "dimensions_of_bonding": 3, "is_polar": false, "nearest_neighbours_Å": {"In–Al": 2.74, "In–In": 2.88, "Y–In": 3.15}, "neighbours": {"Y1": "7 In at 3.18 to 3.63 Å, 3 Al (1 at 3.28 and 2 at 3.29 Å) and 2 Y at 3.81 and 3.84 Å [1 more Al at 3.77 Å]", "Y2": "7 In (1 at 3.15, 4 at 3.20 and 2 at 3.38 Å) and 2 Y at 3.77 and 3.79 Å", "Y3": "6 In at 3.18 to 3.36 Å, 2 Al at 3.24 Å and 2 Y at 3.77 and 3.81 Å", "In1": "3 Al (2 at 2.74 and 1 at 2.94 Å), 1 In at 2.99 Å and 6 Y (3 at 3.29, 2 at 3.37 and 1 at 3.63 Å)", "In2": "2 In at 2.88 and 2.89 Å and 7 Y (1 at 3.15, 4 at 3.20 and 2 at 3.38 Å)", "In3": "1 Al at 2.75 Å, 1 In at 2.89 Å and 7 Y (3 at 3.18, 2 at 3.20 and 2 at 3.36 Å)", "Al": "4 In (2 at 2.74, 1 at 2.75 and 1 at 2.94 Å) and 5 Y (2 at 3.24, 1 at 3.28 and 2 at 3.29 Å)"}, "lowest_mixture_of_other_formulas": [{"formula": "YIn", "space_group": "Cmcm", "share_of_atoms": 0.5, "formation_energy_eV_per_atom": -0.621, "structure_is_by_analogy": true}, {"formula": "Y3In5", "space_group": "Pnma", "share_of_atoms": 0.286, "formation_energy_eV_per_atom": -0.621, "structure_is_from": "the Materials Project"}, {"formula": "YAl2", "space_group": "Fd-3m", "share_of_atoms": 0.214, "formation_energy_eV_per_atom": -0.581, "structure_is_from": "the Materials Project"}], "energy_above_that_mixture_meV_per_atom": 30}, "structure": {"cell": {"a": 11.316, "b": 4.54, "c": 15.052, "beta": 108.99}, "sites": [["Y", "4i", 0.0219, 0, 0.3787], ["Y", "4i", 0.1037, 0, 0.9232], ["Y", "4i", 0.2356, 0, 0.2283], ["In", "4i", 0.3607, 0, 0.4583], ["In", "4i", 0.3827, 0, 0.9242], ["In", "4i", 0.483, 0, 0.7704], ["Al", "4i", 0.2671, 0, 0.6188]], "relaxed_in": "r²SCAN", "before_relaxation": {"source": "a calculated one from the Alexandria database", "space_group": "C2/m", "cell": {"a": 11.363, "b": 4.571, "c": 14.972, "beta": 108.58}, "sites": [["Y", "4i", 0.022, 0, 0.3788], ["Y", "4i", 0.1042, 0, 0.9232], ["Y", "4i", 0.2336, 0, 0.2261], ["In", "4i", 0.3584, 0, 0.4591], ["In", "4i", 0.3815, 0, 0.9245], ["In", "4i", 0.4879, 0, 0.7706], ["Al", "4i", 0.2661, 0, 0.6236]]}}, "notes_on_the_results": {"notes": ["The YIn in the mixture lies 17 meV per atom below a measured form, which is in space group Pm-3m (COD 1539397).", "The magnetic order is undecided, since the lowest states are too close to rank with confidence. DFT often gives a metal weak moments that the real one lacks, so this one's may not be real."]}, "run_times": {"relaxation_and_ground_state": ["The learned potential PET-MAD, first guess at the structure, which DFT may not use (14 atoms): 15 s on 4 vCPUs (AMD EPYC).", "r²SCAN single point (14 atoms, 36 k-points, spin-polarised): 35 s on 4 vCPUs (AMD EPYC).", "r²SCAN single point, 29 runs: from 5 s (14 atoms, 120 k-points, light settings) to 2.3 min (28 atoms, 60 k-points, spin-polarised, light settings) on 16 vCPUs (AMD EPYC), summing to 28 min.", "r²SCAN relaxation (14 atoms, 120 k-points, spin-polarised, 5 steps): 38 s on 16 vCPUs (AMD EPYC).", "r²SCAN single point with band energies (28 atoms, 150 k-points, bands at 96 k-points, spin-polarised): 2.8 min on 16 vCPUs (AMD EPYC).", "Together these used 8.5 vCPU-hours."]}}